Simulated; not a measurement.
{"formula": "La4InSn3", "space_group": "Pmm2", "property": "electric field gradients and quadrupole couplings", "method": {"name": "r²SCAN", "program": "dft", "known_error": "In our tests on 74 crystals, none a known magnet or with a U, 83 quadrupole couplings lay typically 10% from the measured ones, but small ones can be far off, and in four salts with nearly degenerate d orbitals Fe's Mössbauer splittings were mostly 1.6 to 3 times too large."}, "notes": ["The gradients are for atoms at rest. Vzz is the tensor's principal value of largest size. A coupling is the size of eQVzz/h, for the isotope's tabulated quadrupole moment Q (Stone, IAEA, INDC(NDS)-0833, 2021). A site's number counts its element's sites in the structure's order.", "Spin–orbit coupling is left out, which can move the gradients at and beside In and Sn. In our tests it moved some heavy elements' by next to nothing, and Bi's in Bi₂Se₃ by over half.", "The gradients are those of the magnetic state, whose order, uneven filling of the orbitals or slight distortion can give a site a gradient or an asymmetry that the structure's symmetry forbids. Where it makes a site's atoms differ, the largest is given. An NQR line leaves out the hyperfine field of that order, which would split it."], "caution": "Some of these results are doubtful; see the notes after them.", "structure": {"cell": {"a": 4.488, "b": 4.795, "c": 12.076}, "sites": [["La", "1a", 0, 0, 0], ["La", "1b", 0, 0.5, 0.4996], ["La", "1c", 0.5, 0, 0.2773], ["La", "1d", 0.5, 0.5, 0.7774], ["In", "1a", 0, 0, 0.7181], ["Sn", "1b", 0, 0.5, 0.2236], ["Sn", "1c", 0.5, 0, 0.5591], ["Sn", "1d", 0.5, 0.5, 0.0549]], "relaxed_in": "r²SCAN", "starting_structure": "a calculated one from the Alexandria database"}, "values": {"sites": {"La1": {"Vzz_1e21_V_per_m2": -1.64, "asymmetry": 0.89, "isotope": "139La", "quadrupole_coupling_size_MHz": 8.17, "highest_NQR_line_MHz": 1.6}, "La2": {"Vzz_1e21_V_per_m2": -2.89, "asymmetry": 0.01, "isotope": "139La", "quadrupole_coupling_size_MHz": 14.4, "highest_NQR_line_MHz": 3.09}, "La3": {"Vzz_1e21_V_per_m2": 1.75, "asymmetry": 0.93, "isotope": "139La", "quadrupole_coupling_size_MHz": 8.73, "highest_NQR_line_MHz": 1.7}, "La4": {"Vzz_1e21_V_per_m2": -5.62, "asymmetry": 0.17, "isotope": "139La", "quadrupole_coupling_size_MHz": 28.0, "highest_NQR_line_MHz": 5.98}, "In": {"Vzz_1e21_V_per_m2": -11.3, "asymmetry": 0.78, "Vzz_axis": "along b", "isotope": "115In", "quadrupole_coupling_size_MHz": 210, "highest_NQR_line_MHz": 33.3}, "Sn1": {"Vzz_1e21_V_per_m2": -14.7, "asymmetry": 0.12}, "Sn2": {"Vzz_1e21_V_per_m2": -10.1, "asymmetry": 0.47}, "Sn3": {"Vzz_1e21_V_per_m2": -14.8, "asymmetry": 0.15}}}, "ground_state": {"method": "r²SCAN", "program": "dft", "energy_above_hull_meV_per_atom": 16, "magnetic_order": "antiferromagnetic", "kind_of_order_is_decided_in_this_method": false}, "notes_on_the_results": {"notes": ["By Löwdin's projections, In's p orbital along the axis of Vzz holds 0.91 electrons, and the two across it 0.73 each on average. These counts move charge from anions to cations, so they compare only between sites with like neighbours, and to about 0.03 electron. In our tests an imbalance of under 0.2 electron followed the gradient poorly.", "At La1, La2, La3, La4, Sn1, Sn2 and Sn3, a coarser mesh of k-points may change the gradient by up to a quarter, or by 0.04 × 10²¹ V/m² where it is small.", "Where the asymmetry is near 1, Vzz's sign and axis say little.", "The remaining notes are on the crystal's structure and ground state.", "The magnetic order is undecided, since the lowest states are too close to rank with confidence. DFT often gives a metal weak moments that the real one lacks, so this one's may not be real."]}, "run_times": {"this_property": ["r²SCAN single point with electric field gradients, 2 runs (16 atoms, spin-polarised): 1.8 min (180 k-points) and 3.3 min (360 k-points) on 16 vCPUs (AMD EPYC).", "r²SCAN single point (16 atoms, 160 k-points, spin-polarised): 3.5 min on 16 vCPUs (AMD EPYC).", "Together these used 2.3 vCPU-hours."]}}